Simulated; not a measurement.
{"formula": "CaCuN", "space_group": "C2/c", "property": "relaxed structure and formation energy", "method": {"name": "r²SCAN", "program": "dft", "known_error": "On compounds other than oxides and halides in our tests, it missed measured formation enthalpies by 0.06 eV per atom and volumes by 1.6% on average. Its competing phases and elements may have used any of our builds. Put on one zero, their energies agreed within 0.13 meV per atom in nine of ten, but about one magnetic run in fifty ended in another state."}, "notes": ["A learned potential took the relaxation's first steps, and DFT finished it. No distortion of lower symmetry was looked for, except any that an order of spins or orbitals brings, so the crystal may be unstable against one.", "The hull is built from a list of measured and predicted phases of these elements, in the same method. Most of those were relaxed by a learned potential and then loosely by DFT, which in a few left the potential's cell as it was.", "In our tests the cohesive energies of 22 transition metals missed by 0.4 eV per atom on average, and a compound carries its elements' errors in proportion.", "A label such as Ca1 counts that element's sites, in the structure's order.", "The formation energy is relative to fcc Ca, fcc Cu and N₂ molecules."], "values": {"formation_energy_eV_per_atom": -0.631, "energy_above_hull_meV_per_atom": 27, "cohesive_energy_eV_per_atom": 4.22, "band_gap_eV": 0.75, "gap_is_direct": true, "least_direct_gap_eV": 0.75, "density_g_per_cm3": 4.22, "volume_Å3_per_atom": 15.43, "magnetic_order": "none", "dimensions_of_bonding": 3, "is_polar": false, "nearest_neighbours_Å": {"Cu–N": 1.82, "Ca–N": 2.46}, "neighbours": {"Ca1": "4 N (2 at 2.47 and 2 at 2.49 Å) and 6 Cu (2 at 2.90, 2 at 3.05 and 2 at 3.10 Å) [CaN₄ tetrahedron, angles 96 to 121°]", "Ca2": "4 N at 2.46 to 2.55 Å and 7 Cu at 3.02 to 3.19 Å", "Cu1": "2 N at 1.88 Å (180° apart), 2 Cu at 2.35 Å and 6 Ca (2 at 3.02, 2 at 3.07 and 2 at 3.11 Å)", "Cu2": "2 N at 1.82 and 1.90 Å (168° apart), 1 Cu at 2.35 Å and 7 Ca at 2.90 to 3.19 Å [1 more Cu at 2.98 Å]", "N1": "2 Cu at 1.82 Å (180° apart) and 4 Ca (2 at 2.47 and 2 at 2.55 Å) [NCu₂Ca₄ octahedron, angles 84 to 96°]", "N2": "2 Cu at 1.88 and 1.90 Å (77° apart) and 4 Ca at 2.46 to 2.54 Å [NCu₂Ca₄ octahedron, angles 77 to 116°]"}, "shortest_distances_of_other_pairs_Å": {"Ca–Ca": 3.33}, "lowest_mixture_of_other_formulas": [{"formula": "Ca6Cu3N5", "space_group": "P4_2mc", "share_of_atoms": 0.667, "formation_energy_eV_per_atom": -0.756, "structure_is_by_analogy": true}, {"formula": "Cu", "share_of_atoms": 0.191}, {"formula": "CaN2", "space_group": "I4/mmm", "share_of_atoms": 0.143, "formation_energy_eV_per_atom": -0.648, "structure_is_from": "the Materials Project"}], "energy_above_that_mixture_meV_per_atom": -34}, "structure": {"cell": {"a": 13.319, "b": 5.149, "c": 8.356, "beta": 104.31}, "sites": [["Ca", "4e", 0, 0.257, 0.25], ["Ca", "8f", 0.169, 0.2389, 0.6232], ["Cu", "4c", 0.25, 0.25, 0], ["Cu", "8f", 0.0676, 0.26, 0.9213], ["N", "4a", 0, 0, 0], ["N", "8f", 0.1634, 0.4973, 0.3735]], "relaxed_in": "r²SCAN", "before_relaxation": {"source": "a guess, made by putting other elements into another crystal's structure, and relaxing or resizing it with learned potentials", "space_group": "C2/c", "cell": {"a": 13.331, "b": 5.137, "c": 8.382, "beta": 104.38}, "sites": [["Ca", "4e", 0, 0.2579, 0.25], ["Ca", "8f", 0.1687, 0.2388, 0.6229], ["Cu", "4c", 0.25, 0.25, 0], ["Cu", "8f", 0.0681, 0.2582, 0.9208], ["N", "4a", 0, 0, 0], ["N", "8f", 0.1632, 0.499, 0.3725]]}}, "notes_on_the_results": {"notes": ["Through its 4 N, each Ca shares edges with 2 Ca, and corners with 8 Ca (Ca–N–Ca 94 to 180°). That count leaves out Cu.", "The crystal lies 27 meV per atom above another structure of this formula, one from Alexandria in space group P4_2/mmc. That structure has a formation energy of −0.658 eV per atom and 15.1 Å³ per atom, and is listed with 6 atoms in its primitive cell. On its own mesh of k-points, that structure's gap is 0.6 eV in r²SCAN (a full calculation, which looks between those k-points, may find it up to 1 eV narrower, or closed).", "The relaxed crystal is itself among the listed phases, one built by analogy with a form of BaCuN.", "No moments survive from a start with parallel spins.", "The band gap is direct, at the zone-boundary point k = (1, 0, 0). Here k is in the reciprocal axes of the conventional cell.", "At its size, the gap in r²SCAN is typically 20 to 40% too narrow, by our tests, and can be under half the real one."]}, "run_times": {"relaxation_and_ground_state": ["The learned potential PET-MAD, first guess at the structure, which DFT may not use (18 atoms): 9 s on 4 vCPUs (AMD EPYC).", "r²SCAN single point (18 atoms, 36 k-points, spin-polarised): 20 s on 4 vCPUs (AMD EPYC).", "r²SCAN single point, 2 runs (18 atoms): 11 s (162 k-points) and 14 s (192 k-points) on 16 vCPUs (AMD EPYC).", "r²SCAN relaxation (18 atoms, 72 k-points, 4 steps): 9 s on 16 vCPUs (AMD EPYC).", "r²SCAN single point with band energies (18 atoms, 100 k-points, bands at 159 k-points): 18 s on 16 vCPUs (AMD EPYC).", "r²SCAN single point with band energies (18 atoms, 100 k-points, bands at 5 k-points): 30 s on 4 vCPUs (AMD EPYC).", "Together these used 18 vCPU-minutes."]}}